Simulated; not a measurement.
{"formula": "Rb4CuAuAs2", "space_group": "C2/m", "property": "effective masses", "method": {"name": "r²SCAN+rVV10 without spin–orbit coupling or phonons, as the bare bands' conductivity masses, averaged over each edge's carriers at 300 K", "program": "The DFT code and BoltzTraP2 26.3.1", "known_error": "In our tests against HSE06 with spin–orbit coupling, r²SCAN's mean masses were 8% off for the electrons of 12 semiconductors and 13% off for the holes of nine, which were mostly too light."}, "notes": ["A carrier's mass is the harmonic mean over directions.", "The distance to the next band is the least at one k-point, among the states within 0.1 eV of the edge.", "Spin–orbit coupling on its heavy atoms can change the masses markedly.", "The remaining notes are on the crystal's structure and ground state.", "The gap in r²SCAN+rVV10 is typically 20 to 30% too narrow, by our tests."], "structure": {"cell": {"a": 7.738, "b": 10.397, "c": 6.127, "beta": 91.32}, "sites": [["Rb", "8j", 0.1484, 0.3304, 0.2534], ["Cu", "2a", 0, 0, 0], ["Au", "2c", 0, 0, 0.5], ["As", "4i", 0.2408, 0, 0.2342]], "relaxed_in": "r²SCAN+rVV10", "starting_structure": "a calculated one from the Open Quantum Materials Database"}, "values": {"electron_mass_mₑ": 0.44, "electron_masses_by_direction_mₑ": {"at 12° from c": 0.26, "along b": 0.6, "at 12° from the normal to the bc plane": 0.78}, "electron_density_of_states_mass_mₑ": 0.5, "effective_density_of_conduction_states_at_300_K_per_cm3": 8.7e+18, "conduction_bottom_at": "Γ", "distance_to_the_next_conduction_band_eV": 0.27, "hole_mass_mₑ": 2.9, "hole_masses_by_direction_mₑ": {"along a": 2.1, "along b": 3.2, "along c": 4.0}, "hole_density_of_states_mass_mₑ": 2.7, "effective_density_of_valence_states_at_300_K_per_cm3": 1.1e+20, "valence_top_at": "Γ", "distance_to_the_next_valence_band_eV": 0.43}, "ground_state": {"method": "r²SCAN+rVV10", "program": "dft", "energy_above_hull_meV_per_atom": 0, "magnetic_order": "none"}, "run_times": {"this_property": ["r²SCAN+rVV10 single point with band energies, 5 runs (8 atoms, 36 k-points): from 6 s (bands at 244 k-points) to 17 s (bands at 320 k-points) on 16 vCPUs, summing to 53 s.", "r²SCAN+rVV10 single point with band energies (8 atoms, 36 k-points, bands at 31 k-points): 15 s on 4 vCPUs (Intel Xeon).", "BoltzTraP2, band interpolation and Boltzmann transport (8 atoms, 5 bands, 614 irreducible k-points): 30 s on 4 vCPUs (AMD EPYC).", "Together these used 17 vCPU-minutes."]}}